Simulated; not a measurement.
{"formula": "Ca2Au3In6", "space_group": "P-62m", "property": "relaxed structure and formation energy", "method": {"name": "r²SCAN", "program": "our DFT code", "known_error": "On alloys and other crystals with few anions or none in our tests, it missed measured formation enthalpies by 0.05 eV per atom and volumes by 1.5% on average. Its competing phases and elements may have used any of our builds. Put on one zero, their energies agreed within 0.13 meV per atom in nine of ten, but about one magnetic run in fifty ended in another state."}, "notes": ["A learned potential took the relaxation's first steps, and DFT finished it. No distortion of lower symmetry was looked for, except any that an order of spins or orbitals brings, so the crystal may be unstable against one.", "The values with spin–orbit coupling rest on a further run, with no atom moved. All the others leave it out. In our tests on six compounds, our DFT code and VASP differed by 0.01 eV per atom on average in the coupling's effect on the formation energy.", "The hull is built from a list of measured and predicted phases of these elements, in the same method. Most of those were relaxed by a learned potential and then loosely by DFT, which in a few left the potential's cell as it was.", "In our tests the cohesive energies of 22 transition metals missed by 0.4 eV per atom on average, and a compound carries its elements' errors in proportion.", "The states at the Fermi level are averaged over about 0.1 eV.", "A label such as In1 counts that element's sites, in the structure's order.", "The formation energy is relative to fcc Ca, fcc Au and tetragonal In.", "Our list of phases has no other structure of this formula, so none was compared."], "structure": {"cell": {"a": 8.375, "c": 4.526}, "sites": [["Ca", "2c", "1/3", "2/3", 0], ["Au", "3g", 0.3809, 0, 0.5], ["In", "3f", 0.2037, 0, 0], ["In", "3g", 0.6979, 0, 0.5]], "relaxed_in": "r²SCAN", "before_relaxation": {"source": "a guess, made by putting other elements into a known structure and scaling its cell", "space_group": "P-62m", "cell": {"a": 8.386, "c": 4.499}, "sites": [["Ca", "2c", "1/3", "2/3", 0], ["Au", "3g", 0.3796, 0, 0.5], ["In", "3f", 0.2017, 0, 0], ["In", "3g", 0.6979, 0, 0.5]]}}, "values": {"formation_energy_eV_per_atom": -0.494, "energy_above_hull_meV_per_atom": 55, "cohesive_energy_eV_per_atom": 3.11, "band_gap_eV": 0.0, "states_at_fermi_level_per_eV_per_atom": 0.31, "unenhanced_sommerfeld_coefficient_mJ_per_K2_per_mol_of_atoms": 0.74, "density_g_per_cm3": 8.21, "volume_Å3_per_atom": 24.99, "magnetic_order": "none", "formation_energy_with_spin_orbit_eV_per_atom": -0.506, "band_gap_with_spin_orbit_eV": 0.0, "states_at_fermi_level_with_spin_orbit_per_eV_per_atom": 0.33, "dimensions_of_bonding": 3, "is_polar": false, "nearest_neighbours_Å": {"Au–In": 2.65, "Ca–Au": 3.46}, "neighbours": {"Ca": "6 Au at 3.46 Å and 9 In (3 at 3.46 and 6 at 3.70 Å)", "Au": "5 In (1 at 2.65, 2 at 2.71 and 2 at 2.92 Å) and 4 Ca at 3.46 Å", "In1": "2 Au at 2.71 Å, 6 In (2 at 2.96 and 4 at 3.18 Å) and 2 Ca at 3.46 Å", "In2": "3 Au (1 at 2.65 and 2 at 2.92 Å), 4 In at 3.18 Å and 4 Ca at 3.70 Å"}, "lowest_mixture_of_other_formulas": [{"formula": "CaAuIn2", "space_group": "Cmcm", "share_of_atoms": 0.727, "formation_energy_eV_per_atom": -0.638, "structure_is_from": "the Materials Project"}, {"formula": "AuIn2", "space_group": "Fm-3m", "share_of_atoms": 0.273, "formation_energy_eV_per_atom": -0.312, "structure_is_from": "the Materials Project"}], "energy_above_that_mixture_meV_per_atom": 55}, "notes_on_the_results": {"notes": ["No moments survive from a start with parallel spins."]}, "run_times": {"relaxation_and_ground_state": ["The learned potential PET-MAD, first guess at the structure, which DFT may not use (11 atoms): 10 s on 4 vCPUs (AMD EPYC).", "Our DFT code, r²SCAN single point, 4 runs (11 atoms): from 13 s (200 k-points, light settings) to 23 s (396 k-points) on 4 vCPUs (AMD EPYC), summing to 72 s.", "Our DFT code, r²SCAN relaxation, 2 runs (11 atoms, 5 steps): 10 s (200 k-points) and 19 s (396 k-points) on 16 vCPUs (AMD EPYC).", "Our DFT code, r²SCAN single point with band energies (11 atoms, 225 k-points, bands at 98 k-points): 17 s on 16 vCPUs (AMD EPYC).", "Our DFT code, r²SCAN single point with density of states (11 atoms, 112 k-points, 896-point k-mesh for the density of states): 34 s on 4 vCPUs (AMD EPYC).", "Our DFT code, r²SCAN+SOC single point with density of states (11 atoms, 112 k-points, 896-point k-mesh for the density of states): 48 s on 16 vCPUs (AMD EPYC).", "Together these used 33 vCPU-minutes."]}}